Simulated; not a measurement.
{"material": "amorphous SiO₂/largely crystalline HfO₂ with an oxide layer of 75% Ba and 25% Po", "family": "dipole layers between amorphous silica and largely crystalline hafnia", "design": {"dopant": "Ba", "codopant": "Po", "share": 25}, "added_cations_1e14_per_cm2": {"Ba": 5.44, "Po": 1.81}, "method": "Learned potentials made this structure. NEP89 quenched the two films, and PET-MAD relaxed them, and then, with every mass set to 25 u, melted the middle of the stack at 5000 K, held it at 3200 K for 4.5 ps, cooled it to 1400 K in 9 ps and then to 100 K, and relaxed it. r²SCAN at 500 eV (PAW, Γ point, dipole correction) then relaxed it for up to 12 steps, towards 0.12 eV/Å. Atoms tagged 0 stayed where the potentials put them, and those tagged 2 moved as one body. The undoped stacks' and crystalline oxides' values were calculated beforehand in the DFT code, with the same PAW files. A threshold shift is the vacuum step of a blank, which is the same stack with a layer of HfO₂, less this stack's.", "check_against_measurements": "This method missed its check: for six elements, differences between mean shifts were 0.32 V off, where 0.25 was allowed and predicting no change gives 0.44. That supports a large change's direction, and not its size. The other quantities are unchecked. No measured shift was compared for Ba. No measured shift was compared for Po.", "limits": "There is no silicon channel, gate metal or fixed charge, and the layer was put at the interface by hand. The potentials have no explicit long-range electrostatics. PET-MAD's energies favour large dipoles more than r²SCAN's do, so it probably exaggerates differences between layers. The slab's free faces can set its gap. The melt's height is fixed by an assumed volume for each oxide, which the added thickness mostly repeats.", "note": "This is one small glass. Its step scatters from glass to glass by 0.6 to 1.2 V, depending on the layer, so only the mean of many is a prediction. A state's shares are as the DFT code divides it among the atoms, and another division would give other shares.", "zero_of_the_shifts": "The blank only adds HfO₂ to HfO₂, which should shift nothing, yet its vacuum step lies 0.26 ± 0.05 V from that of the stack with no layer, for an unknown cause. So the zero of these shifts is unsure by about that much, and those from the blank were mostly more negative than the measured ones.", "threshold_shift_of_all_cells_V": {"mean": -1.208, "standard_error": 0.083, "cells": 128, "mean_from_the_stack_with_no_layer": -0.944}, "r2SCAN": {"vacuum_step_hafnia_less_silica_eV": -1.37, "slab_gap_eV": 2.642, "highest_filled_state_shares": {"Si": 0.04, "O": 0.93, "Hf": 0.0, "Po": 0.0, "Ba": 0.03}, "lowest_empty_state_shares": {"Si": 0.0, "O": 0.48, "Hf": 0.08, "Po": 0.41, "Ba": 0.03}, "threshold_shift_V": -0.156, "largest_force_left_eV_per_angstrom": 0.025, "dopants": {"Ba": {"effective_coordination_number": 5.87, "oxygen_bond_angstrom": 2.72, "share_of_its_oxygens_on_Si": 0.48, "share_of_its_oxygens_on_Hf": 0.55}, "Po": {"effective_coordination_number": 3.69, "oxygen_bond_angstrom": 2.084, "share_of_its_oxygens_on_Si": 0.0, "share_of_its_oxygens_on_Hf": 0.88}}, "Si_O_Si_bridges": 43, "oxygens_on_one_Si": 10, "O_O_bonds": 0}, "structure_from_the_learned_potentials": {"cell_angstrom": [10.5, 10.5, 30.0], "elements": "Si Si O O Si O Si O Si Si O O O O O O Si O O Si O O Si O O O O O Si O O O O Si O O Si Si O O Si O Si Si O O Si Si O O O O O O Si O O O O O O O Si O O Si O Si Si O O Si O O O Hf Hf O Hf Hf O Hf Hf O O O O O O Hf O O O O O O O O O Hf Hf O O O Hf Hf O O O Hf O O O O Hf O Hf O O Hf Hf O Hf Hf Hf Hf O O O O O Hf O Hf O O O O O Hf O O O Hf O Po O O Ba O O O Ba O O O Po O Ba Ba Ba Ba", "tags": "101011110001111000100001101100000001100111100011101010011100011000010001112212221112122122111221222121121112122221211122121121211122221121211122111111111111111111", "positions_angstrom": [[10.13, 3.31, 12.09], [3.743, 7.962, 6.29], [10.417, 7.304, 13.229], [6.683, 7.696, 8.185], [9.662, 6.394, 12.183], [1.265, 7.892, 9.6], [7.384, 2.004, 12.352], [2.728, 5.663, 9.419], [7.82, 4.75, 7.344], [2.595, 2.684, 7.62], [5.491, 1.182, 6.457], [4.15, 3.224, 12.836], [7.311, 2.927, 16.65], [6.441, 2.95, 11.433], [5.678, 9.854, 10.685], [7.615, 5.301, 8.862], [2.109, 6.927, 8.6], [10.08, 1.79, 8.456], [6.361, 6.801, 10.619], [6.416, 6.373, 9.07], [4.412, 10.348, 8.419], [3.906, 3.559, 7.939], [4.159, 0.345, 6.882], [8.015, 0.82, 11.413], [5.531, 7.333, 12.996], [9.396, 4.462, 7.18], [8.051, 6.221, 12.584], [4.328, 1.527, 10.682], [6.806, 7.455, 6.574], [1.114, 6.364, 7.468], [6.284, 1.548, 8.953], [2.072, 2.208, 9.056], [2.573, 7.153, 5.438], [4.028, 4.717, 9.06], [5.128, 5.672, 8.407], [10.412, 3.166, 10.511], [10.13, 8.071, 9.698], [6.64, 1.864, 7.388], [7.368, 5.939, 6.318], [8.65, 3.02, 12.715], [0.829, 0.677, 12.437], [10.358, 4.887, 12.435], [8.724, 9.907, 11.718], [9.496, 8.738, 6.646], [3.752, 9.564, 5.99], [1.523, 3.654, 6.946], [4.819, 2.885, 11.429], [0.608, 1.932, 9.698], [4.418, 4.197, 10.511], [0.493, 5.216, 5.25], [7.717, 8.738, 12.233], [6.892, 3.44, 7.111], [1.984, 10.453, 13.218], [9.544, 8.254, 8.207], [1.056, 6.641, 5.876], [9.688, 6.781, 10.594], [9.546, 9.369, 10.438], [0.871, 0.763, 10.789], [3.296, 7.754, 7.855], [2.926, 1.389, 6.729], [8.011, 1.134, 6.99], [9.899, 10.346, 12.806], [7.362, 3.985, 17.922], [10.473, 7.84, 5.693], [5.292, 7.533, 5.958], [9.605, 1.288, 6.962], [10.063, 10.273, 6.58], [5.238, 0.488, 9.702], [0.107, 3.94, 6.242], [7.954, 8.522, 6.104], [10.096, 2.412, 5.854], [6.855, 7.309, 12.109], [0.512, 2.213, 21.12], [0.963, 9.706, 20.692], [1.884, 4.035, 22.932], [8.604, 0.533, 24.314], [9.76, 0.394, 20.527], [4.602, 7.539, 22.739], [3.357, 0.536, 24.324], [6.018, 2.285, 23.214], [5.257, 0.706, 18.905], [5.109, 4.302, 20.444], [2.038, 5.106, 19.759], [9.855, 4.038, 22.728], [9.932, 8.691, 18.325], [9.854, 0.536, 22.732], [4.653, 2.289, 24.69], [3.883, 6.032, 19.806], [4.603, 0.539, 22.736], [0.771, 5.786, 23.214], [10.473, 1.189, 18.625], [8.684, 9.266, 21.021], [7.68, 7.652, 19.084], [9.852, 7.537, 22.729], [1.883, 7.538, 22.934], [4.57, 0.224, 15.725], [9.901, 2.288, 24.688], [7.461, 9.286, 24.738], [7.461, 5.781, 24.743], [7.708, 9.046, 17.537], [6.018, 9.286, 23.216], [8.435, 1.901, 20.931], [6.356, 5.903, 21.111], [2.211, 2.286, 24.75], [1.351, 8.753, 18.911], [3.994, 10.285, 17.465], [8.03, 0.255, 18.871], [2.212, 9.286, 24.749], [5.936, 4.21, 18.624], [3.356, 7.536, 24.326], [7.133, 0.535, 22.922], [4.603, 4.043, 22.738], [1.883, 0.536, 22.936], [5.98, 9.42, 21.031], [0.77, 2.285, 23.218], [3.276, 3.586, 20.172], [1.211, 2.597, 17.737], [0.287, 6.143, 16.381], [9.902, 9.282, 24.688], [8.607, 7.532, 24.315], [9.612, 3.646, 20.599], [7.46, 2.283, 24.737], [6.643, 0.732, 20.3], [8.194, 7.336, 20.994], [0.77, 9.285, 23.217], [9.488, 6.651, 18.078], [7.133, 4.036, 22.924], [8.116, 5.293, 17.381], [8.47, 10.469, 16.296], [5.767, 2.415, 21.057], [7.13, 7.534, 22.93], [3.356, 4.035, 24.325], [9.902, 5.783, 24.685], [8.606, 4.033, 24.313], [0.871, 5.497, 21.202], [2.754, 5.23, 14.815], [4.653, 5.786, 24.7], [5.612, 8.754, 17.731], [2.21, 5.786, 24.745], [8.807, 1.585, 17.349], [0.46, 3.915, 19.08], [9.119, 5.795, 20.067], [4.655, 9.288, 24.695], [6.016, 5.783, 23.222], [1.177, 6.776, 18.766], [2.323, 6.122, 16.507], [0.61, 2.276, 12.871], [2.421, 4.379, 17.536], [4.668, 10.016, 13.0], [2.762, 1.395, 17.785], [10.305, 2.567, 16.365], [6.576, 1.481, 13.61], [8.956, 4.857, 14.954], [8.408, 3.179, 18.864], [8.536, 7.637, 16.476], [2.192, 9.189, 17.155], [5.098, 7.869, 19.693], [3.42, 9.01, 19.456], [4.908, 2.624, 15.253], [3.411, 5.772, 12.472], [0.064, 9.061, 15.047], [3.109, 1.094, 20.621]]}, "structure_after_r2SCAN": {"cell_angstrom": [10.5, 10.5, 30.0], "elements": "Si Si O O Si O Si O Si Si O O O O O O Si O O Si O O Si O O O O O Si O O O O Si O O Si Si O O Si O Si Si O O Si Si O O O O O O Si O O O O O O O Si O O Si O Si Si O O Si O O O Hf Hf O Hf Hf O Hf Hf O O O O O O Hf O O O O O O O O O Hf Hf O O O Hf Hf O O O Hf O O O O Hf O Hf O O Hf Hf O Hf Hf Hf Hf O O O O O Hf O Hf O O O O O Hf O O O Hf O Po O O Ba O O O Ba O O O Po O Ba Ba Ba Ba", "tags": "101011110001111000100001101100000001100111100011101010011100011000010001112212221112122122111221222121121112122221211122121121211122221121211122111111111111111111", "positions_angstrom": [[10.175, 3.299, 12.08], [3.743, 7.962, 6.29], [10.508, 7.321, 13.136], [6.683, 7.696, 8.185], [9.705, 6.384, 12.155], [1.274, 7.896, 9.597], [7.416, 1.999, 12.324], [2.728, 5.66, 9.422], [7.82, 4.75, 7.344], [2.595, 2.684, 7.62], [5.491, 1.182, 6.457], [4.21, 3.249, 12.833], [7.382, 2.913, 16.594], [6.481, 2.96, 11.411], [5.699, 9.83, 10.662], [7.615, 5.301, 8.862], [2.109, 6.927, 8.6], [10.08, 1.79, 8.456], [6.386, 6.792, 10.628], [6.416, 6.373, 9.07], [4.412, 10.348, 8.419], [3.906, 3.559, 7.939], [4.159, 0.345, 6.882], [8.029, 0.81, 11.385], [5.58, 7.325, 13.012], [9.396, 4.462, 7.18], [8.098, 6.229, 12.586], [4.368, 1.517, 10.702], [6.806, 7.455, 6.574], [1.114, 6.364, 7.468], [6.284, 1.548, 8.953], [2.072, 2.208, 9.056], [2.573, 7.153, 5.438], [4.028, 4.717, 9.06], [5.128, 5.672, 8.407], [10.456, 3.174, 10.504], [10.135, 8.051, 9.691], [6.64, 1.864, 7.388], [7.368, 5.939, 6.318], [8.696, 2.989, 12.692], [0.85, 0.665, 12.422], [10.38, 4.874, 12.439], [8.744, 9.904, 11.715], [9.496, 8.738, 6.646], [3.752, 9.564, 5.99], [1.523, 3.654, 6.946], [4.86, 2.887, 11.424], [0.614, 1.925, 9.689], [4.43, 4.185, 10.5], [0.493, 5.216, 5.25], [7.734, 8.743, 12.247], [6.892, 3.44, 7.111], [1.999, 10.416, 13.192], [9.544, 8.254, 8.207], [1.056, 6.641, 5.876], [9.697, 6.74, 10.558], [9.564, 9.338, 10.453], [0.866, 0.75, 10.774], [3.296, 7.754, 7.855], [2.926, 1.389, 6.729], [8.011, 1.134, 6.99], [9.909, 10.364, 12.802], [7.429, 3.971, 17.867], [10.473, 7.84, 5.693], [5.292, 7.533, 5.958], [9.605, 1.288, 6.962], [10.063, 10.273, 6.58], [5.251, 0.476, 9.698], [0.107, 3.94, 6.242], [7.954, 8.522, 6.104], [10.096, 2.412, 5.854], [6.894, 7.304, 12.112], [0.595, 2.196, 21.026], [1.023, 9.676, 20.631], [1.961, 4.013, 22.847], [8.68, 0.512, 24.229], [9.854, 0.405, 20.444], [4.679, 7.518, 22.653], [3.434, 0.515, 24.238], [6.094, 2.264, 23.128], [5.341, 0.58, 18.882], [5.165, 4.26, 20.383], [2.122, 5.078, 19.656], [9.931, 4.017, 22.643], [9.988, 8.65, 18.284], [9.93, 0.515, 22.646], [4.73, 2.268, 24.605], [3.964, 6.008, 19.75], [4.679, 0.518, 22.651], [0.847, 5.765, 23.128], [10.556, 1.159, 18.533], [8.713, 9.311, 20.955], [7.68, 7.69, 19.021], [9.928, 7.516, 22.644], [1.96, 7.516, 22.848], [4.661, 0.211, 15.674], [9.978, 2.267, 24.603], [7.538, 9.266, 24.652], [7.537, 5.76, 24.658], [7.706, 9.04, 17.445], [6.094, 9.265, 23.13], [8.52, 1.895, 20.85], [6.406, 5.906, 21.019], [2.287, 2.265, 24.664], [1.419, 8.727, 18.833], [4.064, 10.231, 17.387], [8.096, 0.248, 18.787], [2.288, 9.265, 24.663], [6.002, 4.172, 18.57], [3.432, 7.515, 24.24], [7.209, 0.514, 22.837], [4.68, 4.022, 22.653], [1.959, 0.515, 22.85], [6.062, 9.313, 20.961], [0.847, 2.264, 23.132], [3.345, 3.541, 20.079], [1.292, 2.558, 17.637], [0.3, 6.066, 16.326], [9.979, 9.261, 24.603], [8.683, 7.511, 24.23], [9.724, 3.661, 20.518], [7.536, 2.262, 24.652], [6.746, 0.668, 20.262], [8.247, 7.375, 20.913], [0.846, 9.264, 23.132], [9.538, 6.639, 17.994], [7.21, 4.015, 22.838], [8.133, 5.303, 17.316], [8.511, 10.464, 16.221], [5.848, 2.371, 20.969], [7.206, 7.512, 22.845], [3.432, 4.014, 24.239], [9.978, 5.762, 24.6], [8.682, 4.012, 24.228], [0.933, 5.412, 21.104], [2.74, 5.2, 14.719], [4.729, 5.765, 24.615], [5.627, 8.674, 17.614], [2.286, 5.765, 24.659], [8.874, 1.564, 17.277], [0.555, 3.886, 18.979], [9.189, 5.84, 19.986], [4.731, 9.267, 24.609], [6.092, 5.762, 23.136], [1.269, 6.755, 18.675], [2.33, 6.066, 16.404], [0.662, 2.268, 12.859], [2.522, 4.342, 17.433], [4.743, 10.007, 13.003], [2.854, 1.364, 17.712], [10.372, 2.538, 16.279], [6.601, 1.49, 13.584], [8.99, 4.747, 14.916], [8.511, 3.198, 18.792], [8.576, 7.648, 16.414], [2.257, 9.154, 17.074], [5.161, 7.825, 19.618], [3.462, 8.937, 19.412], [4.932, 2.654, 15.233], [3.446, 5.803, 12.417], [0.081, 9.039, 15.008], [3.184, 1.037, 20.538]]}, "run_times": ["melt and quench of 2 cells with the learned potential PET-MAD, 64 runs (162 atoms): 1,970 to 12,846 s each on 4 vCPUs (AMD EPYC, Intel Xeon).", "r²SCAN relaxation, 128 runs (162 atoms): 371 to 2,532 s each on 16 vCPUs (AMD EPYC, Intel Xeon).", "HSE06 single point, 4 runs (162 atoms): 584 to 1,464 s each on 16 vCPUs (AMD EPYC, Intel Xeon)."]}